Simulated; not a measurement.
{"step": "Ta((CH3)3CN)(N(CH3)2)(NH)* + H* → Ta((CH3)3CN)(NH)* + HN(CH3)2*", "face": "ε-TaN(10-11)", "about": "Part of a network of reactions for the thermal atomic layer deposition of TaN on itself. The slab was cut from the crystal at rev-vdW-DF2's lattice (a = 5.210, c = 2.913 Å), and is 9.2 Å thick, with its lowest 58% of atoms held and N outermost. In rev-vdW-DF2 it had the lowest surface energy of 12 endings with the film's own formula, of 4 low-index faces that aren't polar, each in its smallest cell. In rev-vdW-DF2's tests of this slab with Cl, CO and an adatom, a finer k-mesh than the energies' moved an energy of adsorption by up to 0.02 eV (0.7%), a wider cell (where the site was the same) by 0.006 eV (0.3%), and more held layers by 0.03 eV (1.1%), where the percentages are of those energies' mean size. Vibrations are taken on a rigid slab, so by the reduced mass the stretch of a bond to one of its N, other than H's, can be a quarter or more too low. The film is taken to be this form of the crystal, though it may grow in another, or be amorphous.", "method": "Plane-wave PAW DFT in our DFT code. rev-vdW-DF2 made the structures and vibrations, from starts that learned potentials proposed, and r²SCAN+rVV10, optB88-vdW and RPBE are single points on those structures. optB88-vdW is close kin to rev-vdW-DF2, so their agreement shows little, and RPBE has no dispersion, so it binds large fragments too weakly. A star marks what is adsorbed. Each fragment is alone in its cell on a clean face, where a film that grows is crowded and rough. Energies are electronic, with no zero-point energy unless they say so. The slab is Ta84N84, with its lowest 98 atoms held, in a cell of 1.96 nm² by 27.5 Å, with a dipole correction. Its k-mesh is 2×2 shifted for structures and 2×2 shifted for energies, which are extrapolated from a Gaussian smearing of 0.2 eV. Each energy had a search for lower electronic states. rev-vdW-DF2's also tested for a magnet, and the other methods have spin only where it found one. Wavenumbers are with the slab held still, so by the reduced mass the stretch of a bond to one of its atoms is too low, by up to about half where that atom is much the lighter. Reactants and products are each at their lowest found, and apart, from runs that aren't among those timed here. Atoms count as bonded within 1.22 times the sum of their covalent radii plus 0.1 Å, and hollows of different stacking aren't told apart.", "search": "The learned potential PET-MAD began 36 scans and 80 guesses with the bonds half made, and refined the lowest, which it also tried at 24 other places. Another learned potential climbed from 32 copies of the lowest tops. DFT tried 1 of the lowest paths, and a lower one may exist. Moves between sites and conformers are taken to be faster than the step. One calculator jumped between all these structures, which is the likely cause of any warning on its trajectory's energy.", "known_errors": ["Against 15 barriers of small molecules on Ru, Rh, Ir and NiAl, derived from measurements (three are those of functionals that match molecular beams, one of them RPBE), the mean absolute error was 0.41 eV (46% of the mean size) in rev-vdW-DF2, 0.50 (55%) in r²SCAN+rVV10, 0.35 (39%) in optB88-vdW and 0.16 (18%) in RPBE. On average rev-vdW-DF2 put the 7 from the gas 0.56 eV (77%) too low, the 5 splittings on the surface 0.29 eV (31%) too low and the 3 recombinations 0.28 eV (22%) too high. In rev-vdW-DF2, 29 differences between them of over 0.2 eV (0.87 on average) were 58% off, and 86% had the right sign. So rev-vdW-DF2 missed our pass mark (0.2 eV and 25%, with differences under 50% off and 85% right in sign). RPBE met it. Trends between faces are barely tested. No measured case had a halogen, a precursor or a large ligand, or was on Mo or a silicide.", "In all 26 whole reactions that were checked against tabulated enthalpies (of metal halides, carbonyls and RuO₄), all four methods put the way from the gaseous precursor to the film too far uphill, by a mean 1.6 to 1.9 eV a molecule (47% to 57% of the mean size). Their spread doesn't show this error, and how it's shared among the steps is unknown.", "A random 162 steps were searched again on PET-MAD alone, about three times as hard and from another seed. In rev-vdW-DF2 its top was over 0.1 eV lower (about 14% of a typical barrier) in 24, and that much higher in 11. Only 10 of the lower ones were converged saddles that lead to the products, and those were at most 0.5 eV lower.", "As a test of the program alone, VASP made r²SCAN+rVV10 single points on the same structures for 1099 steps of smaller fragments without spin. Its barriers differed from our DFT code's by a mean 0.004 eV (0.6% of their mean size), and by at most 0.03."], "outcome": "The top is a saddle that was converged on DFT's forces, with a negative curvature along its mode. DFT relaxations from its two sides gave the structures before and after it. Those could stop at 0.05 eV/Å, so either may be a shelf and no true minimum. It's the highest point of a path of several stages, not all of which DFT followed.", "top_above_the_reactants_eV": {"rev-vdW-DF2": 2.47, "r²SCAN+rVV10": 2.6, "optB88-vdW": 2.49, "RPBE": 2.43, "range": "0.17 eV, 7% of their mean size (0.13 eV without RPBE)"}, "reaction_energy_eV": {"rev-vdW-DF2": 1.17, "r²SCAN+rVV10": 1.27, "optB88-vdW": 1.18, "RPBE": 1.18, "range": "0.10 eV, 8% of their mean size (0.10 eV without RPBE)", "signs": "agree"}, "rates": {"about": "By transition-state theory, at kT/h over the highest in free energy of the top and the two sides, with no tunnelling, diffusion or count of equivalent paths. Where two fragments meet, a constant is per site, and is to be multiplied by both coverages. The adsorbate's atoms vibrate harmonically on a rigid slab, with imaginary modes and those under 50 cm⁻¹ raised to that, which understates the entropy of what is loosely bound.", "°C": [200, 300, 400], "forward": {"rev-vdW-DF2_zero_point_change_to_the_top_eV": 0.08, "rev-vdW-DF2_prefactor_over_the_top_at_300_°C_per_s": "2.4e+13", "log10_rate_constant_per_s": {"rev-vdW-DF2": [-13.9, -9.1, -5.7], "r²SCAN+rVV10": [-15.2, -10.2, -6.7], "optB88-vdW": [-14.0, -9.2, -5.8], "RPBE": [-13.4, -8.7, -5.4], "range": [1.8, 1.5, 1.3], "range_without_RPBE": [1.3, 1.1, 1.0]}}, "backward": {"rev-vdW-DF2_zero_point_change_to_the_top_eV": -0.08, "rev-vdW-DF2_prefactor_over_the_top_at_300_°C_per_s": "1.5e+13", "log10_rate_constant_per_s": {"rev-vdW-DF2": [0.1, 2.5, 4.1], "r²SCAN+rVV10": [-0.2, 2.2, 3.9], "optB88-vdW": [0.1, 2.4, 4.1], "RPBE": [0.7, 2.9, 4.5], "range": [0.9, 0.7, 0.6], "range_without_RPBE": [0.3, 0.3, 0.2]}}}, "in_rev-vdW-DF2": {"apart": {"Ta((CH3)3CN)(N(CH3)2)(NH)*": "Ta to 1 N and 4 Ta; N to 1 Ta; N to 2 Ta", "H*": "H to 2 Ta", "Ta((CH3)3CN)(NH)*": "Ta to 1 N and 4 Ta; N to 1 Ta (×2)", "HN(CH3)2*": "N to 1 Ta"}, "along_the_path": {"before": {"eV_against_the_top_on_the_structures_mesh": -1.37, "parting_Ta1–N20_Å": 2.26, "forming_N20–H27_Å": 1.04, "bonded": "Ta to 1 N and 4 Ta; N to 1 Ta; N to 2 Ta"}, "top": {"eV_against_the_top_on_the_structures_mesh": 0.0, "parting_Ta1–N20_Å": 3.5, "forming_N20–H27_Å": 1.03, "bonded": "Ta to 1 N and 4 Ta; N to 1 Ta; N to 2 Ta"}, "after": {"eV_against_the_top_on_the_structures_mesh": -0.29, "parting_Ta1–N20_Å": 4.14, "forming_N20–H27_Å": 1.03, "bonded": "Ta to 1 N and 4 Ta; N to 1 Ta (×2); N to 2 Ta"}}, "at_the_top": {"bonds_to_the_slab_Å": {"Ta1–N(s)": [2.07], "Ta1–Ta(s)": [2.78, 2.88, 3.34, 3.35], "N15–Ta(s)": [2.1], "N25–Ta(s)": [2.12, 2.54]}, "own_bonds_Å": {"C2–C6": 1.53, "C6–C7": 1.53, "C6–C11": 1.54, "Ta1–N15": 1.94, "C6–N15": 1.48, "C16–N20": 1.46, "N20–C21": 1.46, "Ta1–N25": 2.04}, "bader_charge_e": -0.55, "bader_charges_e": {"Ta1": 1.55, "C2": 0.02, "C6": 0.37, "C7": 0.01, "C11": -0.0, "N15": -1.28, "C16": 0.32, "N20": -0.99, "C21": 0.34, "N25": -1.46}, "work_function_eV": {"clean": 4.27, "with_it": 3.47}, "d_band_centre_of_the_bonded_atoms_when_clean_eV": 0.9, "largest_move_of_a_slab_atom_Å": 0.18, "wavenumbers_cm-1": "151i 28 58 59 61 70 86 101 104 114 135 164 179 186 210 235 236 264 269 287 304 351 376 386 459 485 491 543 619 659 774 795 798 889 895 920 927 975 984 1004 1009 1050 1132 1138 1159 1195 1200 1211 1331 1342 1360 1368 1388 1403 1411 1413 1416 1425 1427 1440 1449 1453 1453 1454 2821 2833 2867 2875 2878 2925 2930 2955 2978 2986 2994 2998 3008 3009 3032 3278 3326", "structure_Å": "Ta1 0.00 0.00 1.28; C2 1.38 -3.52 3.12; H3 1.18 -4.09 4.04; H4 1.57 -4.23 2.30; H5 2.29 -2.91 3.26; C6 0.18 -2.63 2.77; C7 -1.07 -3.50 2.56; H8 -0.91 -4.21 1.74; H9 -1.94 -2.87 2.31; H10 -1.30 -4.06 3.47; C11 -0.09 -1.64 3.92; H12 -0.36 -2.17 4.84; H13 -0.94 -0.98 3.68; H14 0.81 -1.03 4.13; N15 0.50 -1.85 1.56; C16 -0.30 2.90 3.18; H17 -0.20 3.45 4.13; H18 -0.11 1.83 3.41; H19 -1.34 2.99 2.82; N20 0.61 3.34 2.14; C21 2.01 3.30 2.53; H22 2.37 2.26 2.57; H23 2.62 3.86 1.79; H24 2.22 3.78 3.50; N25 -2.01 0.21 1.02; H26 -2.75 -0.11 1.66; H27 0.37 4.31 1.87; Ta(s) 0.38 0.83 -1.34; Ta(s) -2.11 -1.57 -0.78; Ta(s) -2.29 1.70 -0.47; Ta(s) 1.19 -1.99 -0.42; N(s) 1.70 0.05 0.10"}}, "notes": ["Whatever has over nine atoms other than H is in a wider cell than the rest. Each energy is taken against its own cell's clean slab."], "run_times": ["a search for a fragment's poses with the learned potential PET-MAD (194 atoms): 1,507 s on 16 vCPUs (AMD EPYC).", "a search for a step's saddles with the learned potential PET-MAD (195 atoms): 9,080 s on 16 vCPUs (AMD EPYC).", "rev-vdW-DF2 search for a saddle and its ends in our DFT code, with the learned potential PET-MAD choosing the steps (195 atoms): 22,698 s on 16 vCPUs (Intel Xeon).", "rev-vdW-DF2 relaxation of a slab in our DFT code (168 atoms): 202 s on 16 vCPUs (Intel Xeon).", "a run of our DFT code that needed more memory, 2 runs (168 to 195 atoms): 312 to 371 s each on 16 vCPUs (AMD EPYC).", "rev-vdW-DF2 single point on a slab in our DFT code, with a search for lower electronic states, 2 runs (168 to 195 atoms): 890 to 917 s each on 32 vCPUs (AMD EPYC, Intel Xeon).", "r²SCAN+rVV10 single point on a slab in our DFT code, with a search for lower electronic states, 2 runs (168 to 195 atoms): 1,000 to 2,711 s each on 16 vCPUs (Intel Xeon).", "optB88-vdW single point on a slab in our DFT code, with a search for lower electronic states, 2 runs (168 to 195 atoms): 257 to 496 s each on 16 vCPUs (AMD EPYC, Intel Xeon).", "RPBE single point on a slab in our DFT code, with a search for lower electronic states, 2 runs (168 to 195 atoms): 431 to 517 s each on 16 vCPUs (Intel Xeon).", "rev-vdW-DF2 single point on a slab in our DFT code, with a search for lower electronic states (168 atoms): 192 s on 16 vCPUs (AMD EPYC).", "searches for saddles and their ends with a learned potential, and not DFT (195 atoms): 39 s on one shared H100.", "rev-vdW-DF2 force constants of an adsorbate by finite differences in our DFT code, 5 runs (195 atoms): 2,720 to 4,811 s each on 16 vCPUs (AMD EPYC, Intel Xeon)."]}